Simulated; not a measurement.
{"formula": "La2RuPdC", "space_group": "P4/mmm", "property": "band gap", "method": {"name": "HSE06, without phonons or spin–orbit coupling", "program": "dft", "known_error": "In our tests HSE06 closed several narrow gaps, of up to 0.3 eV, and an optical one of 0.75 eV. A zero can also be false where the real crystal has a lower symmetry."}, "structure": {"cell": {"a": 5.305, "c": 3.857}, "sites": [["La", "2e", 0, 0.5, 0.5], ["Ru", "1a", 0, 0, 0], ["Pd", "1c", 0.5, 0.5, 0], ["C", "1b", 0, 0, 0.5]], "relaxed_in": "r²SCAN", "starting_structure": "a calculated one from the Alexandria database"}, "values": {"band_gap_eV": 0.0}, "ground_state": {"method": "r²SCAN", "program": "dft", "energy_above_hull_meV_per_atom": 88, "band_gap_eV": 0.0, "magnetic_order": "none"}, "run_times": {"this_property": ["HSE06 single point with band energies (5 atoms, 175 k-points, bands at 8 k-points): 14 s on 16 vCPUs (Intel Xeon)."]}}